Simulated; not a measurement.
{"property": "capture of carriers at a defect's level", "host": "monoclinic HfO₂", "formula": "HfO2", "space_group": "P2_1/c", "defect": "an interstitial H next to an interstitial O", "symbol": "H_i–O_i", "level": "(+2/+1)", "method": "Every value is calculated by DFT, and not measured, in our plane-wave PAW DFT code. Each is under its method's name: the screened hybrid HSE06; DD-r²SCAN, which is r²SCAN with a share of 1/ε∞ = 0.22 of unscreened exact exchange; the middle-range hybrid HISS; or plain r²SCAN, whose gap is too narrow. The cell has 144 sites, on r²SCAN's lattice, with one mean-value k-point and smooth cutoffs centred on 510 eV (HSE06 and HISS) and 540 eV (DD-r²SCAN and r²SCAN). Each charge's start came from a search of many sites, shapes and spins in r²SCAN and HSE06, on an earlier build. HSE06 relaxed those starts. To find two states that a downhill path joins, one charge's structure is then given the other charge and relaxed. Each method relaxed both states at those spins, and followed each along the line through the minima, with closed shells kept unpolarised. Lower electronic states were searched for at both minima's structures, and not at the other points. The points take a looser SCF tolerance than the default, which moved a test's energy by under 0.2 meV. Where the carrier leaves its orbital on the defect, the difference of the two curves is extended as a straight line. Levels have Kumagai and Oba's correction (Phys. Rev. B 89, 195205), and count from that method's own band edges. The ions beyond the cell are added, as a second vibration that a point charge displaces, to the relaxation energies, Huang–Rhys factors, light, barriers and cross-sections. Cross-sections follow Alkauskas, Yan and Van de Walle (Phys. Rev. B 90, 075202), on each method's anharmonic curves. All take HSE06's electron–phonon coupling with the bands within 26 meV of the edge, uncorrected for the cell's charge, and a point charge's Sommerfeld factor at HSE06's harmonic mean mass. That analysis is by our own code. There is no spin–orbit coupling, dispersion term, vibrational entropy or narrowing of the gap by vibrations.", "lab_check": {"result": "This kind missed most of the marks that were set before it was compared with measurements. Only its levels passed. The figures are HSE06's, mostly for Si, Ge and GaN, and no gate oxide or silicon nitride was checked.", "levels": "Passed in HSE06 and DD-r²SCAN, and missed in the other two. 55 of 57 were found, and missed by 0.13 eV on average (10% of the gap), and by up to 0.67. DD-r²SCAN's missed by 0.13, HISS's by 0.18 and r²SCAN's by 0.28. Differences within a host missed by 0.14 eV, which is 90% of their mean size, though those over 0.2 eV had the right sign in 93% of pairs. The only three in oxides (Ga₂O₃ and ZnO) were all about 0.4 eV too shallow (34 to 71% of their depth). HSE06's gaps of GaN and AlN are 8% too narrow, and the other hybrids' 5 to 16% too wide. Oxides' gaps may be further off.", "relaxation_energies": "Missed. 20 were too large by 0.17 eV on average (53% of the measured mean), as an offset and not a factor, and the other hybrids' were larger still. In GaN about 0.07 eV of that comes from how the measured ones are defined. Changes within a host were good to 28%, and those over 0.1 eV had the right sign in 96% of pairs. Ten phonon energies were 37% too low, largely as they leave out the ions beyond the cell.", "light": "Missed. All 16 energies were too low, by 0.45 eV on average (17%; DD-r²SCAN's missed by 12% and HISS's by 11%) and by up to 1.3 in ZnO, though changes over 0.2 eV within a host all had the right sign. Ten widths in GaN were within 11% on average, but their order was unreliable.", "cross_sections": "Missed badly. 30 of 44 got a value. The 16 that release under three times their relaxation energy were off by a median factor of 10, and by up to 10⁵. The other 14 were off by a median factor of about 6,000, and by up to 10¹⁰ or more, nearly all too low, as were all 7 at attractive centres.", "barriers": "Missed. The cross-sections' own had a value for only 11, which missed by 0.02 eV on average, or as much as their size. Of the 16 classical barriers on the curves, 8 were under 0.1 eV, and the rest were 0.12 to 2.3 eV. So a high barrier or a small cross-section here doesn't show that the real capture is slow."}, "known_error": "A random sample, of 69 levels of 25 defects, was repeated in HSE06 in a cell about twice as large, at one k-point. In gaps over 2 eV the levels moved by 0.3% of the gap on average, the relaxation energies by 1.5% of their mean and the barriers by 5% of theirs. In narrower gaps those were 1.3%, 7% and 27%, the last mostly in a few cases. Cross-sections typically moved under twofold, but at worst by over 10⁵ (in Ge). By the later, fuller set of those repeats, about one in nine distances between the minima, and one in seven Huang–Rhys factors, moved by 10% or more. Searching 26 crossings in all coordinates changed their barriers by about 20% of their mean, and lowered 5 by over 0.1 eV. In a small cell, VASP's HSE06 repeated 172 sums of the two relaxation energies to 0.3% of their mean in the wider gaps, and to 0.5% in the narrower. In one more it ended in another electronic state, and was 55% higher. A barrier that rests on an extended curve is rough. Searching 61 defects again, with three times the random moves, found a lower state at 7 of their 183 stable charges (4%).", "definitions": "Q is the mass-weighted distance along the straight line from the higher charge's minimum (x = 0) to the lower's (x = 1). A charge's relaxation energy is its energy at the other's structure above its own minimum. Its phonon energy is from the cell's curvature along Q about that minimum, and its Huang–Rhys factor counts the phonons in its relaxation. A barrier on the curves is the least classical energy at which the two states meet, with the carrier at its band's edge. Tunnelling or a crossing off the line can make a real activation energy far lower, and a repulsive centre's field adds to it. Marcus's is (released − λ)²/4λ, for the mean relaxation energy λ, where the two are within twofold. A capture is inverted if it releases more than the final charge's relaxation energy. Light's energies are vertical ones, between the level and that band's edge. They're given where they lie in the gap and both charges keep the carrier on the defect, and don't show that it glows. A width is at half height, for a Gaussian. It takes one vibration along the line for all those in the cell, and so is narrower than they would give wherever soft and stiff ones both take part. A cross-section is for direct capture by many phonons alone, into one final structure, and is the coefficient over √(3kT/m), with the density-of-states mass. It leaves out capture through excited or hydrogen-like states, other vibrations, Auger capture and light, so a real one can be far larger. The carrier is taken to be in its band, though many oxides trap holes by themselves. A host's atom between the sites, with an empty site beside it, has sometimes just swung aside by about 1 Å, with its bonds whole. A small v is a vacancy.", "notes_with_values_in_HSE06_unless_they_name_another_method": ["In this host HSE06 traps a hole with no defect, about 0.11 eV from its band's edge. So a defect binds one only by as much as its level is deeper than that.", "Some of these results are doubtful; see the notes after them."], "band_gap_eV": {"HSE06": 5.72, "DD-r²SCAN": 6.58, "HISS": 6.58, "r²SCAN": 4.59}, "level_above_valence_band_eV": {"HSE06": 0.01, "DD-r²SCAN": 0.51, "HISS": 0.53}, "distance_between_the_minima_u½Å": {"HSE06": 3.15, "DD-r²SCAN": 3.41, "HISS": 3.57}, "longest_move_of_an_atom_Å": {"HSE06": 0.14, "DD-r²SCAN": 0.15, "HISS": 0.16}, "part_of_each_relaxation_energy_from_ions_beyond_the_cell_eV": 0.28, "states": [{"charge": 2, "net_spin_μB": 1, "structure_in_HSE06": "One H lies between the sites, with 1 O at 0.97 Å. One O lies 0.93 Å from a 3-fold site of O, with 1 O at 1.46 Å and 2 Hf at 2.14 to 2.21 Å. Those two atoms are 3.45 Å apart.", "relaxation_is_a_rough_one_from_an_extended_curve_in": "HSE06, DD-r²SCAN and HISS", "relaxation_energy_eV": {"HSE06": 0.85, "DD-r²SCAN": 1.14, "HISS": 1.25}, "phonon_energy_meV": {"HSE06": 24, "DD-r²SCAN": 26, "HISS": 27}, "Huang_Rhys_factor": {"HSE06": 27.0, "DD-r²SCAN": 37.0, "HISS": 40.0}}, {"charge": 1, "net_spin_μB": 0, "structure_in_HSE06": "One H lies between the sites, with 1 O at 0.97 Å. One O lies 0.94 Å from a 3-fold site of O, with 1 O at 1.46 Å and 2 Hf at 2.14 to 2.22 Å. Those two atoms are 3.43 Å apart.", "relaxation_energy_eV": {"HSE06": 1.2, "DD-r²SCAN": 1.34, "HISS": 1.45}, "phonon_energy_meV": {"HSE06": 29, "DD-r²SCAN": 29, "HISS": 29}, "Huang_Rhys_factor": {"HSE06": 36.0, "DD-r²SCAN": 41.0, "HISS": 44.0}}], "electron_capture": {"reaction": "H_i–O_i(+2) + e⁻ → H_i–O_i(+1)", "centre": "attractive", "energy_released_eV": {"HSE06": 5.71, "DD-r²SCAN": 6.07, "HISS": 6.05}, "barrier_on_the_curves_eV": {"HSE06": "over 2.5", "DD-r²SCAN": "over 2.5", "HISS": "over 2.5"}, "Marcus's_barrier_eV": {"HSE06": "over 2.5", "DD-r²SCAN": "over 2.5", "HISS": "over 2.5"}, "emitted_light_eV": {"HSE06": 4.5, "DD-r²SCAN": 4.73, "HISS": 4.6}, "its_width_at_0_K_eV": {"HSE06": 0.54, "DD-r²SCAN": 0.54, "HISS": 0.55}, "doubts_on_the_cross_section": "In HSE06 the capture releases over three times its relaxation energy, where one vibration gives far too little, and other routes usually take over. An attractive centre often captures much faster through its hydrogen-like states.", "direct_multiphonon_cross_section_at_300_K_cm²": {"HSE06": "under 1e-24", "DD-r²SCAN": "under 1e-24", "HISS": "under 1e-24"}, "in_HSE06": {"coupling_eV_per_u½Å": 0.0088, "coupling_taken_at": "H_i–O_i(+2)", "Sommerfeld_factor_at_300_K": 21.0}}, "hole_capture": {"reaction": "H_i–O_i(+1) + h⁺ → H_i–O_i(+2)", "centre": "repulsive", "energy_released_eV": {"HSE06": 0.01, "DD-r²SCAN": 0.51, "HISS": 0.53}, "barrier_rests_on_an_extended_curve_in": "HSE06 and DD-r²SCAN", "barrier_on_the_curves_eV": {"DD-r²SCAN": 0.09}, "Marcus's_barrier_eV": {"HSE06": 0.25, "DD-r²SCAN": 0.11, "HISS": 0.13}, "absorbed_light_that_frees_the_carrier_eV": {"HSE06": 1.22, "DD-r²SCAN": 1.85, "HISS": 1.98}, "direct_multiphonon_cross_section_at_300_K_cm²": {"HSE06": 4e-20, "DD-r²SCAN": 1.1e-17, "HISS": 3.5e-18}, "its_range_among_the_hybrids_in_decades": 2.4, "in_HSE06": {"coupling_eV_per_u½Å": 0.079, "coupling_taken_at": "H_i–O_i(+2)", "Sommerfeld_factor_at_300_K": 0.0014, "coefficient_at_300_K_cm³_per_s": 2.7e-13, "cross_section_cm²": {"150 K": 1.5e-23, "450 K": 1e-18}, "its_activation_energy_near_300_K_eV": 0.24}}, "agreement_between_methods": {"the_level_lies": {"in the gap's lower half": "HSE06, DD-r²SCAN and HISS"}, "the_lower_barrier_on_the_curves_is": {"the hole's": "HSE06, DD-r²SCAN and HISS"}, "the_electron's_capture_is": {"inverted": "HSE06, DD-r²SCAN and HISS"}, "the_hole's_capture_is": {"not inverted": "HSE06, DD-r²SCAN and HISS"}, "range_of_λ_among_the_hybrids_as_percent_of_its_mean": 27}, "atoms_in_HSE06": {"orbital_that_takes_the_carrier": "By Löwdin's projections at x = 0.5 and one k-point, which can make like atoms differ, it has 46% on O13 (mostly p), 8% on O16 (mostly p), 7% on O10 (mostly p), 7% on O15 (mostly p) and 6% on O11 (mostly p), and 73% on the half of the atoms that is furthest from the defect.", "bonds_and_near_distances_that_change_most_Å_from_+2_to_+1": ["Hf6–O13 2.188 → 2.045", "Hf6–O12 2.115 → 2.239", "Hf5–O13 2.247 → 2.133", "O13–Hf7 2.155 → 2.060", "Hf7–O17 2.167 → 2.247", "Hf7–O14 2.083 → 2.160"], "columns": "atom | place at x = 0, in Å from the defect's middle | move to x = 1, in Å | moments at x = 0 and 1, in μB | Bader charges likewise", "nearest_atoms": ["H1 | -0.33 1.09 1.29 | -0.01 0.00 0.00 | 0.00 0.00 | 0.60 0.60", "O1 | 0.33 -1.09 -1.29 | 0.00 0.01 0.02 | 0.00 0.00 | -0.73 -0.73", "O2 | -0.02 0.34 0.77 | 0.00 0.00 0.00 | 0.00 0.00 | -1.33 -1.33", "O3 | 0.81 -0.40 -2.48 | 0.00 -0.01 0.01 | 0.00 0.00 | -0.74 -0.74", "O4 | 0.69 2.66 1.48 | 0.01 0.00 -0.01 | 0.00 0.00 | -1.37 -1.37", "Hf1 | -0.65 0.81 -1.39 | -0.01 0.00 0.00 | 0.00 0.00 | 2.77 2.77", "Hf2 | 2.31 -1.89 -1.85 | 0.00 -0.01 0.00 | 0.00 0.00 | 2.79 2.78", "O5 | -2.09 2.15 2.37 | 0.00 0.01 0.00 | 0.00 0.00 | -1.42 -1.42", "O6 | -1.69 2.27 -0.22 | 0.00 0.00 -0.01 | 0.00 0.00 | -1.40 -1.41", "Hf3 | 2.00 1.20 0.76 | 0.00 0.00 0.00 | 0.00 0.00 | 2.77 2.77", "O7 | 1.22 -3.51 -1.21 | -0.01 0.00 0.01 | 0.00 0.00 | -1.34 -1.35", "O8 | -0.35 -0.85 3.12 | 0.02 0.01 0.00 | 0.00 0.00 | -1.36 -1.36", "Hf4 | -1.09 -1.52 1.22 | -0.01 0.00 0.00 | 0.00 0.00 | 2.79 2.78", "O9 | -2.17 -0.40 -0.40 | -0.01 0.01 0.00 | 0.00 0.00 | -1.41 -1.41", "O10 | -4.96 -0.03 0.47 | -0.03 0.09 0.01 | 0.06 0.00 | -1.33 -1.36", "O11 | -4.00 -3.34 -1.10 | 0.01 -0.03 -0.05 | 0.04 0.00 | -1.34 -1.36", "Hf5 | -3.69 -1.82 3.42 | -0.02 -0.05 -0.05 | 0.00 0.00 | 2.77 2.77", "Hf6 | -3.19 -4.14 0.69 | -0.09 0.09 0.04 | 0.00 0.00 | 2.78 2.77", "O12 | -2.17 -5.59 -0.46 | 0.00 0.00 0.00 | 0.00 0.00 | -1.40 -1.41", "O13 | -4.51 -2.57 1.47 | 0.08 0.04 0.01 | 0.72 0.00 | -0.88 -1.36", "O14 | -7.76 -0.30 2.17 | 0.04 -0.03 -0.01 | 0.00 0.00 | -1.40 -1.41", "O15 | -4.97 -5.08 0.49 | -0.01 -0.05 -0.04 | 0.04 0.00 | -1.33 -1.36", "O16 | -4.86 -3.38 4.00 | -0.01 0.00 0.08 | 0.07 0.00 | -1.33 -1.36", "Hf7 | -6.29 -1.39 1.18 | 0.13 -0.06 0.01 | 0.00 0.00 | 2.77 2.78", "O17 | -7.31 -0.38 -0.44 | 0.02 -0.02 -0.01 | 0.00 0.00 | -1.40 -1.41"]}, "curves_in_HSE06": {"columns": "x | Q in u½Å | the cell's energy in eV above its own minimum, of H_i–O_i(+2) | of H_i–O_i(+1). Brackets mark a point that the curve leaves out, as one charge's electrons are changing their state there or before it, and a dash one that wasn't obtained.", "points": ["-1.80 | -5.66 | 2.606 | 6.719", "-1.33 | -4.20 | 1.405 | 4.741", "-0.89 | -2.81 | 0.610 | 3.160", "-0.49 | -1.53 | 0.175 | 1.982", "0.00 | 0.00 | 0.000 | 0.918", "0.25 | 0.79 | 0.039 | 0.523", "0.50 | 1.58 | 0.133 | 0.236", "0.75 | 2.36 | (0.206) | 0.060", "1.00 | 3.15 | (0.222) | 0.000", "1.38 | 4.36 | (0.367) | 0.147", "1.77 | 5.59 | (0.804) | 0.610", "2.16 | 6.81 | (1.573) | 1.412", "2.56 | 8.05 | – | 2.614"]}, "host_crystal": {"primitive_cell_Å": ["5.1136 0.0000 -0.0068", "0.0000 5.1816 0.0000", "-0.8647 0.0000 5.2237"], "supercell_matrix": [[-1, 2, -1], [1, 2, 1], [2, -1, -1]], "nearest_image_Å": 12.4, "means_over_directions_in_r²SCAN": {"optical_permittivity": 4.55, "static_permittivity": 17.6, "mean_longitudinal_optical_phonon_meV": 83}, "masses_of_one_band_and_valley_in_HSE06": {"electron": {"density_of_states": 1.6, "harmonic_mean": 1.3}, "hole": {"density_of_states": 3.1, "harmonic_mean": 2.7}}}, "notes_on_the_results": {"notes_with_values_in_HSE06_unless_they_name_another_method": ["This H_i–O_i(+2) lies 0.56 eV above the lowest that was found at that charge, and so is metastable. The level between the two charges' lowest states is at 0.57 eV from the valence band's edge.", "In the search for starts this pair at +2 lay above its separated parts at every Fermi level, so there it isn't bound, and would last only while they can't move.", "In r²SCAN a carrier spread over the cell on relaxing, so there are no values.", "With no defect, this host traps two holes in HSE06 as an O–O bond, and this level is little deeper than that, if at all. "]}, "run_times": ["HSE06 relaxation and search for lower electronic states in our DFT code, 4 runs (146 atoms): 29 to 64 s each on one H100.", "HSE06 in our DFT code: both charges' relaxations, the points of both curves, and the searches for lower electronic states (146 atoms): 291 s on one H100.", "HSE06 relaxation of the perfect supercell, and band edges in the primitive cell, in our DFT code (144 atoms): 19 s on one H200.", "HSE06 electron–phonon couplings with the band edges in our DFT code (146 atoms): 140 s on one H100.", "DD-r²SCAN in our DFT code: both charges' relaxations, the points of both curves, and the searches for lower electronic states (146 atoms): 321 s on one H100.", "DD-r²SCAN relaxation of the perfect supercell, and band edges in the primitive cell, in our DFT code (144 atoms): 17 s on one H200.", "HISS in our DFT code: both charges' relaxations, the points of both curves, and the searches for lower electronic states (146 atoms): 361 s on one H100.", "HISS relaxation of the perfect supercell, and band edges in the primitive cell, in our DFT code (144 atoms): 49 s on one H200.", "r²SCAN in our DFT code: both charges' relaxations, the points of both curves, and the searches for lower electronic states (146 atoms): 1,313 s on 32 vCPUs (Intel Xeon 6975P-C).", "r²SCAN relaxation of the perfect supercell, and band edges in the primitive cell, in our DFT code (144 atoms): 20 s on 32 vCPUs (AMD EPYC)."]}